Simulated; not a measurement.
{"material": "amorphous SiO₂/largely crystalline HfO₂ with an oxide layer of 50% Be and 50% Tm", "family": "dipole layers between amorphous silica and largely crystalline hafnia", "design": {"dopant": "Be", "codopant": "Tm", "share": 50}, "added_cations_1e14_per_cm2": {"Be": 3.63, "Tm": 3.63}, "method": "Learned potentials made this structure. NEP89 quenched the two films, and PET-MAD relaxed them, and then, with every mass set to 25 u, melted the middle of the stack at 5000 K, held it at 3200 K for 4.5 ps, cooled it to 1400 K in 9 ps and then to 100 K, and relaxed it. r²SCAN in our DFT code at 500 eV (PAW, Γ point, dipole correction) then relaxed it for up to 12 steps, towards 0.12 eV/Å. Atoms tagged 0 stayed where the potentials put them, and those tagged 2 moved as one body. The undoped stacks' and crystalline oxides' values were calculated beforehand in our DFT code, with the same PAW files. A threshold shift is the vacuum step of a blank, which is the same stack with a layer of HfO₂, less this stack's. The learned potential is poor for open 4f shells, so it melted Lu in place of Tm, and only the DFT relaxation tells the two apart. There Tm is trivalent, with its 4f electrons held in the core, so their levels are left out of the gap.", "check_against_measurements": "This method missed its check: for six elements, differences between mean shifts were 0.32 V off, where 0.25 was allowed and predicting no change gives 0.44. That supports a large change's direction, and not its size. The other quantities are unchecked. No measured shift was compared for Be. No measured shift was compared for Tm.", "limits": "There is no silicon channel, gate metal or fixed charge, and the layer was put at the interface by hand. The potentials have no explicit long-range electrostatics. PET-MAD's energies favour large dipoles more than r²SCAN's do, so it probably exaggerates differences between layers. The slab's free faces can set its gap. The melt's height is fixed by an assumed volume for each oxide, which the added thickness mostly repeats.", "note": "This is one small glass. Its step scatters from glass to glass by 0.6 to 1.2 V, depending on the layer, so only the mean of many is a prediction. A state's shares are as our DFT code divides it among the atoms, and another division would give other shares.", "caution": "Some of these results are doubtful; see the notes after them.", "zero_of_the_shifts": "The blank only adds HfO₂ to HfO₂, which should shift nothing, yet its vacuum step lies 0.26 ± 0.05 V from that of the stack with no layer, for an unknown cause. So the zero of these shifts is unsure by about that much, and those from the blank were mostly more negative than the measured ones. This layer's mean shift is negative from the blank and positive from the stack with no layer, so the calculation doesn't show which way it moves a threshold.", "threshold_shift_of_all_cells_V": {"mean": -0.06, "standard_error": 0.083, "cells": 127, "mean_from_the_stack_with_no_layer": 0.203}, "r2SCAN": {"vacuum_step_hafnia_less_silica_eV": -1.364, "slab_gap_eV": 4.253, "highest_filled_state_shares": {"O": 0.94, "Si": 0.02, "Hf": 0.01, "Be": 0.03, "Tm": 0.0}, "lowest_empty_state_shares": {"O": 0.4, "Si": 0.0, "Hf": 0.6, "Be": 0.0, "Tm": 0.0}, "threshold_shift_V": -0.054, "largest_force_left_eV_per_angstrom": 0.1, "dopants": {"Be": {"effective_coordination_number": 3.11, "oxygen_bond_angstrom": 1.563, "share_of_its_oxygens_on_Si": 0.77, "share_of_its_oxygens_on_Hf": 0.31}, "Tm": {"effective_coordination_number": 5.87, "oxygen_bond_angstrom": 2.249, "share_of_its_oxygens_on_Si": 0.57, "share_of_its_oxygens_on_Hf": 0.7}}, "Si_O_Si_bridges": 38, "oxygens_on_one_Si": 20, "O_O_bonds": 0}, "structure_from_the_learned_potentials": {"cell_angstrom": [10.5, 10.5, 28.0], "elements": "O O O O O O Si O O O O O Si Si O O Si O O Si O O Si Si O O O Si O Si Si O O O O O Si O O O Si O O Si Si Si O Si Si Si Si Si O O Si Si O O O O O Si O O Si O O O O O O O Hf O Hf Hf O Hf Hf Hf O Hf O O O O O O O Hf Hf O Hf Hf O O O O Hf O O O Hf O O O O Hf O O O O O Hf O O O Hf Hf Hf O Hf O O O Hf Hf O O O O O O O O O O Hf Hf O O O Hf O O O Be O Tm O O Be O Tm O O O O Be Tm Tm Be", "tags": "110111010000111101000011111101010110011010100010111110011111100110000001211121212222122121212111212211212112111221112111122221221122122221211122111111111111111111", "positions_angstrom": [[6.787, 0.755, 16.298], [2.138, 1.649, 9.359], [5.738, 10.232, 6.132], [2.536, 7.636, 11.376], [6.464, 6.106, 11.452], [3.167, 9.702, 10.027], [6.43, 6.566, 7.36], [0.41, 5.723, 11.631], [1.25, 0.537, 7.245], [0.655, 1.933, 5.124], [3.642, 8.702, 6.57], [6.142, 5.999, 8.882], [5.851, 2.341, 13.051], [3.659, 8.195, 10.312], [10.058, 1.352, 8.9], [9.215, 2.7, 11.642], [0.728, 7.141, 7.761], [4.189, 1.624, 10.576], [9.621, 7.134, 5.214], [8.644, 1.46, 8.099], [10.139, 5.967, 7.518], [3.02, 0.403, 5.452], [2.516, 7.29, 12.971], [9.385, 3.023, 13.232], [9.933, 8.138, 11.522], [7.545, 4.225, 10.308], [8.726, 6.45, 9.995], [0.556, 0.18, 15.95], [0.461, 9.756, 5.019], [6.114, 7.512, 12.152], [0.999, 1.764, 8.281], [7.367, 8.496, 12.083], [2.16, 6.698, 7.108], [0.741, 7.208, 9.388], [6.719, 2.144, 11.727], [4.944, 6.432, 6.646], [1.363, 0.512, 5.628], [7.742, 2.07, 9.287], [0.481, 3.293, 13.588], [7.773, 0.113, 7.873], [3.45, 0.686, 9.476], [8.379, 9.39, 5.702], [6.329, 3.44, 14.125], [7.14, 9.61, 6.76], [4.124, 10.233, 6.509], [3.674, 7.267, 7.281], [8.72, 1.965, 14.261], [10.28, 2.947, 6.109], [10.215, 6.832, 10.608], [8.884, 8.682, 12.641], [3.244, 2.543, 11.602], [7.847, 2.735, 10.743], [8.98, 7.663, 13.944], [0.056, 8.493, 7.165], [9.87, 8.713, 5.713], [5.924, 0.092, 15.134], [4.424, 3.094, 12.685], [2.295, 1.581, 12.452], [4.995, 8.217, 11.22], [3.404, 8.226, 13.932], [8.664, 4.4, 13.72], [9.252, 5.818, 6.162], [8.962, 2.128, 6.647], [3.717, 6.209, 15.654], [7.252, 5.752, 10.095], [9.746, 4.379, 5.518], [3.961, 7.389, 8.876], [6.796, 8.162, 7.423], [7.65, 5.815, 6.568], [4.055, 0.388, 8.003], [0.745, 3.134, 7.425], [2.509, 3.852, 11.058], [5.178, 6.775, 21.451], [8.896, 4.252, 19.06], [6.964, 0.658, 18.248], [1.83, 7.414, 15.892], [5.177, 2.891, 22.924], [6.935, 7.855, 18.809], [3.427, 4.187, 22.554], [4.895, 8.119, 15.292], [1.678, 2.892, 22.926], [6.929, 9.438, 22.552], [10.428, 0.408, 21.166], [6.927, 2.937, 20.97], [7.081, 2.927, 17.395], [5.18, 8.143, 22.922], [5.177, 0.083, 22.976], [6.697, 9.18, 14.759], [3.426, 2.936, 20.969], [0.154, 8.266, 18.93], [3.428, 9.437, 22.552], [8.873, 7.052, 19.258], [6.925, 4.187, 22.554], [10.235, 2.676, 18.767], [5.675, 9.642, 18.846], [4.528, 10.015, 15.677], [3.428, 0.409, 21.162], [0.572, 1.047, 17.378], [8.676, 6.773, 21.452], [10.431, 8.188, 20.965], [1.602, 9.623, 19.077], [8.581, 1.483, 19.277], [10.428, 9.435, 22.553], [1.649, 1.88, 19.372], [3.429, 5.66, 21.165], [0.865, 5.518, 15.742], [5.488, 1.841, 19.261], [1.677, 6.773, 21.45], [1.113, 1.298, 14.916], [6.211, 7.613, 16.83], [9.56, 3.479, 16.654], [8.678, 8.142, 22.923], [8.677, 0.084, 22.981], [6.81, 3.877, 19.056], [1.444, 6.92, 19.306], [3.119, 3.066, 16.824], [10.429, 2.935, 20.972], [7.664, 3.929, 15.67], [9.838, 5.441, 17.598], [3.583, 2.533, 18.616], [5.9, 4.976, 15.985], [5.179, 1.524, 21.451], [3.429, 8.186, 20.967], [1.677, 5.333, 22.977], [5.177, 5.333, 22.978], [4.9, 5.925, 17.5], [1.678, 1.523, 21.453], [8.679, 2.892, 22.927], [4.978, 7.188, 19.293], [4.735, 4.314, 18.712], [8.674, 5.333, 22.98], [6.926, 5.659, 21.164], [10.438, 7.477, 17.037], [6.931, 8.188, 20.966], [1.677, 8.142, 22.921], [6.93, 0.411, 21.164], [1.679, 0.083, 22.979], [3.688, 9.059, 18.896], [10.427, 4.187, 22.556], [9.532, 10.215, 15.57], [3.474, 7.918, 17.242], [6.814, 5.757, 18.367], [8.68, 1.525, 21.455], [10.425, 5.66, 21.166], [5.7, 0.932, 13.784], [2.829, 5.664, 12.949], [1.787, 0.541, 18.424], [1.466, 9.372, 16.08], [10.154, 5.88, 13.935], [3.389, 0.504, 18.196], [5.648, 6.955, 13.631], [9.051, 0.463, 14.258], [8.137, 9.334, 18.006], [8.338, 8.287, 15.922], [1.168, 7.429, 13.893], [8.56, 5.811, 16.039], [9.16, 10.197, 12.983], [0.893, 4.193, 18.11], [1.327, 1.898, 13.508], [1.213, 3.353, 16.013], [4.742, 5.003, 14.116], [1.888, 5.009, 11.763]]}, "structure_after_r2SCAN": {"cell_angstrom": [10.5, 10.5, 28.0], "elements": "O O O O O O Si O O O O O Si Si O O Si O O Si O O Si Si O O O Si O Si Si O O O O O Si O O O Si O O Si Si Si O Si Si Si Si Si O O Si Si O O O O O Si O O Si O O O O O O O Hf O Hf Hf O Hf Hf Hf O Hf O O O O O O O Hf Hf O Hf Hf O O O O Hf O O O Hf O O O O Hf O O O O O Hf O O O Hf Hf Hf O Hf O O O Hf Hf O O O O O O O O O O Hf Hf O O O Hf O O O Be O Tm O O Be O Tm O O O O Be Tm Tm Be", "tags": "110111010000111101000011111101010110011010100010111110011111100110000001211121212222122121212111212211212112111221112111122221221122122221211122111111111111111111", "positions_angstrom": [[6.774, 1.018, 16.028], [2.13, 1.644, 9.362], [5.738, 10.232, 6.132], [2.532, 7.736, 11.305], [6.627, 6.083, 11.429], [3.303, 9.791, 10.087], [6.43, 6.566, 7.36], [0.343, 5.883, 11.566], [1.25, 0.537, 7.245], [0.655, 1.933, 5.124], [3.642, 8.702, 6.57], [6.142, 5.999, 8.882], [5.861, 2.604, 12.867], [3.692, 8.241, 10.271], [10.053, 1.353, 8.903], [9.302, 2.763, 11.5], [0.728, 7.141, 7.761], [4.244, 1.824, 10.445], [9.621, 7.134, 5.214], [8.644, 1.46, 8.099], [10.139, 5.967, 7.518], [3.02, 0.403, 5.452], [2.463, 7.392, 12.879], [9.44, 3.205, 13.058], [9.998, 8.381, 11.408], [8.006, 4.423, 9.998], [8.711, 6.788, 9.89], [0.61, 0.395, 15.745], [0.461, 9.756, 5.019], [6.199, 7.524, 12.046], [0.999, 1.764, 8.281], [7.384, 8.581, 11.882], [2.16, 6.698, 7.108], [0.793, 7.286, 9.361], [6.724, 2.652, 11.537], [4.944, 6.432, 6.646], [1.363, 0.512, 5.628], [7.714, 2.138, 9.215], [0.537, 3.491, 13.407], [7.773, 0.113, 7.873], [3.496, 0.759, 9.469], [8.379, 9.39, 5.702], [6.308, 3.602, 14.042], [7.14, 9.61, 6.76], [4.124, 10.233, 6.509], [3.674, 7.267, 7.281], [8.781, 2.18, 14.122], [10.28, 2.947, 6.109], [10.209, 7.027, 10.549], [8.87, 8.891, 12.463], [3.258, 2.743, 11.439], [7.968, 2.941, 10.575], [8.968, 7.894, 13.772], [0.056, 8.493, 7.165], [9.87, 8.713, 5.713], [5.958, 0.333, 14.84], [4.401, 3.314, 12.558], [2.331, 1.744, 12.265], [5.032, 8.142, 11.138], [3.342, 8.274, 13.914], [8.671, 4.567, 13.481], [9.252, 5.818, 6.162], [8.962, 2.128, 6.647], [3.753, 6.359, 15.597], [7.369, 5.866, 10.005], [9.746, 4.379, 5.518], [3.961, 7.389, 8.876], [6.796, 8.162, 7.423], [7.65, 5.815, 6.568], [4.055, 0.388, 8.003], [0.745, 3.134, 7.425], [2.49, 4.039, 10.903], [5.247, 7.055, 21.209], [9.004, 4.52, 18.812], [7.025, 0.937, 17.985], [1.914, 7.646, 15.703], [5.246, 3.171, 22.682], [7.004, 8.136, 18.596], [3.496, 4.467, 22.312], [4.957, 8.37, 15.14], [1.747, 3.172, 22.685], [6.998, 9.718, 22.31], [10.497, 0.689, 20.924], [6.996, 3.218, 20.728], [7.187, 3.136, 17.2], [5.249, 8.424, 22.68], [5.246, 0.364, 22.734], [6.729, 9.405, 14.55], [3.494, 3.217, 20.728], [0.19, 8.551, 18.671], [3.497, 9.718, 22.31], [8.93, 7.363, 19.05], [6.994, 4.468, 22.312], [10.317, 2.907, 18.533], [5.741, 9.917, 18.6], [4.533, 10.285, 15.329], [3.497, 0.69, 20.92], [0.648, 1.305, 17.146], [8.744, 7.054, 21.21], [10.5, 8.468, 20.724], [1.679, 9.878, 18.858], [8.639, 1.754, 19.05], [10.497, 9.715, 22.311], [1.732, 2.117, 19.138], [3.498, 5.94, 20.923], [0.944, 5.735, 15.619], [5.549, 2.086, 19.03], [1.746, 7.054, 21.208], [1.174, 1.481, 14.693], [6.309, 7.855, 16.626], [9.667, 3.713, 16.425], [8.747, 8.423, 22.681], [8.746, 0.364, 22.739], [6.938, 4.15, 18.838], [1.449, 7.157, 19.001], [3.244, 3.326, 16.56], [10.497, 3.215, 20.73], [7.732, 4.128, 15.479], [9.997, 5.678, 17.365], [3.664, 2.793, 18.371], [6.011, 5.204, 15.838], [5.248, 1.804, 21.21], [3.498, 8.467, 20.726], [1.746, 5.613, 22.735], [5.246, 5.614, 22.737], [4.995, 6.153, 17.326], [1.746, 1.804, 21.212], [8.748, 3.173, 22.685], [5.042, 7.458, 19.067], [4.842, 4.547, 18.513], [8.743, 5.614, 22.738], [6.995, 5.94, 20.922], [10.439, 7.745, 16.786], [7.0, 8.468, 20.725], [1.746, 8.422, 22.679], [6.999, 0.692, 20.922], [1.747, 0.363, 22.738], [3.761, 9.349, 18.656], [10.496, 4.468, 22.314], [9.589, 10.432, 15.364], [3.593, 8.265, 16.978], [6.911, 6.026, 18.188], [8.748, 1.805, 21.213], [10.494, 5.94, 20.924], [5.802, 1.118, 13.444], [2.748, 5.767, 12.897], [1.868, 0.792, 18.193], [1.518, 9.598, 15.93], [10.091, 6.089, 13.878], [3.457, 0.773, 17.938], [5.68, 7.086, 13.536], [9.051, 0.672, 14.082], [8.199, 9.623, 17.779], [8.392, 8.514, 15.74], [1.107, 7.621, 13.757], [8.682, 6.009, 15.787], [9.049, 10.423, 12.797], [1.015, 4.379, 17.895], [1.358, 2.085, 13.3], [1.301, 3.541, 15.784], [4.718, 5.158, 14.063], [1.811, 5.13, 11.682]]}, "notes_on_the_results": {"known_limit": "Where our DFT code holds a lanthanide's 4f shell in the core, it uses pslibrary's PAW files with an added f projector. That projector was set by agreement with VASP, so a repeat in VASP isn't wholly independent. "}, "run_times": ["melt and quench of 2 cells with the learned potential PET-MAD, 64 runs (162 atoms): 2,083 to 5,245 s each on 4 vCPUs (AMD EPYC, Intel Xeon).", "r²SCAN relaxation in our DFT code, 128 runs (162 atoms): 116 to 1,040 s each on 16 vCPUs (AMD EPYC, Intel Xeon).", "HSE06 single point in our DFT code, 4 runs (162 atoms): 441 to 1,067 s each on 16 vCPUs (AMD EPYC, Intel Xeon)."]}